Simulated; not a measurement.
{"formula": "RbSi", "space_group": "P-43n", "property": "refractive index and optical absorption", "method": {"name": "r²SCAN by independent particles, moved to HSE06's gap, without excitons, local fields, phonons or spin–orbit coupling", "program": "dft", "known_error": "In our tests on 54 crystals with direct gaps over 1.2 eV, it missed the refractive index measured below the gap by 3% on average, while Abbe numbers were about a quarter too high, and absorption near the edge was often only half the measured."}, "notes": ["The onsets share the error of HSE06's gap. In our tests on 150 semiconductors to which it gave 1 to 4 eV, HSE06 missed the measured gap by 0.3 eV on average, and was up to about 1 eV too narrow in ionic ones.", "The remaining notes are on the crystal's structure and ground state.", "The gap in r²SCAN is typically 20 to 30% too narrow, by our tests."], "caution": "Some of these results are doubtful; see the notes after them.", "values": {"refractive_index_at_long_wavelengths": 2.55, "electronic_permittivity": 6.49, "refractive_index_at_589_nm": 3.11, "abbe_number": null, "onset_of_direct_absorption_at_1_per_μm_eV": 1.93, "onset_above_band_gap_eV": 0.01, "onset_of_direct_absorption_at_10_per_μm_eV": 2.45, "direct_absorption_at_589_nm_per_μm": 3.6, "efficiency_of_an_ideal_solar_cell_0.5_μm_thick_by_direct_absorption_percent": 23.7}, "structure": {"cell": {"a": 13.097}, "sites": [["Rb", "8e", 0.1668, 0.1668, 0.1668], ["Rb", "24i", 0.0648, 0.1407, 0.6637], ["Si", "8e", 0.4348, 0.4348, 0.4348], ["Si", "24i", 0.0602, 0.4295, 0.6856]], "relaxed_in": "r²SCAN", "starting_structure": "a measured one from the Crystallography Open Database"}, "ground_state": {"method": "r²SCAN", "program": "dft", "energy_above_hull_meV_per_atom": 0, "magnetic_order": "none"}, "notes_on_the_results": {"notes": ["Every transition is moved up by 0.22 eV, which makes the least direct gap 1.93 eV, as in HSE06. That is also its band gap, to within 0.02 eV.", "The transition across r²SCAN's least direct gap, at X, is weak: its Kane energy 2|p|²/m is 0.22 eV, as a mean over polarisations. Several states lie at each end, and the Kane energy is summed over those at one end. The first transition at that point whose mean Kane energy is 1 eV or more lies 0.75 eV higher.", "Up to 9 eV, the mean ε₂, smoothed by 0.1 eV, has a peak of 12 at 4.1 eV.", "Light of 589 nm lies above the direct gap, so the index there is the real part of a complex one, which we haven't tested and which can change fast with the wavelength. The index rises by 0.4578 from 656 to 486 nm, for an Abbe number of 4.6, which doesn't count, since the crystal absorbs at or near those wavelengths.", "Sunlight (AM1.5G) offers 16.5 mA/cm² above the band gap of 1.92 eV, of which a film 500 nm thick on a mirror, with no reflection at its front, absorbs 15.9. With only the radiative loss of a perfect absorber with that gap, a film's efficiency would be 23.7%."]}, "run_times": {"this_property": ["HSE06 single point with band energies (64 atoms, 4 k-points, bands at 1 k-point): 30 s on 32 vCPUs (AMD EPYC).", "r²SCAN single point with independent-particle optics (64 atoms, 3×3×3 k-mesh, 587 bands, k·p interpolation between the k-points): 84 s on 16 vCPUs (AMD EPYC).", "r²SCAN single point with independent-particle optics (64 atoms, 3×3×3 k-mesh, 1 k-point for the optics, 127 empty bands): 84 s on 16 vCPUs (AMD EPYC).", "Together these used 61 vCPU-minutes."]}}